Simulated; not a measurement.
{"formula": "La3CoGa5", "space_group": "P-62m", "property": "magnetic ground state among collinear orders", "method": {"name": "r²SCAN", "program": "dft", "known_error": "On metals of V to Ni other than oxides and halides in our tests, it told rightly whether a magnet has a net moment or is an antiferromagnet in 82 of 96, made strong magnets' net moments 14% too large on average, and gave moments to 13 of 22 that have no magnetic order. Its competing phases and elements may have used any of our builds. Put on one zero, their energies agreed within 0.13 meV per atom in nine of ten, but about one magnetic run in fifty ended in another state."}, "notes": ["The moments are spins alone, and a site's is that within a sphere whose radius is about 0.4 of its atom's shortest bond.", "r²SCAN puts the magnetic metals Cr, Fe and Co too low in energy beside many of their compounds, so one that has been made can seem unstable, most of all where that element is among its competing phases.", "Plain r²SCAN's moments in the antiferromagnetic metals that we tested were about right where the measured ones are large, but 1 to 2 μB too high where those are about 2 μB or less. Plain r²SCAN also gives moments, small or large, to many metals that have no magnetic order."], "caution": "Some of these results are doubtful; see the notes after them.", "values": {"magnetic_order": "antiferromagnetic", "kind_of_order_is_decided_in_this_method": false, "net_moment_μB_per_formula_unit": 0.0, "site_moments_μB": {"Co": [0.74, -0.74]}, "list_of_orders": [{"order": "the ground state's order (spins opposed in all of the Co–Co pairs at 4.47 Å and none at 7.14 Å)", "energy_meV_per_magnetic_atom": -3.3}, {"order": "spins opposed in all of the Co–Co pairs at 4.47 Å and 2/3 at 7.14 Å (0.5 μB on Co)", "energy_meV_per_magnetic_atom": -1.4}, {"order": "no moments", "energy_meV_per_magnetic_atom": 0}]}, "structure": {"cell": {"a": 7.154, "c": 4.468}, "sites": [["La", "3f", 0.3918, 0, 0], ["Co", "1a", 0, 0, 0], ["Ga", "2d", "1/3", "2/3", 0.5], ["Ga", "3g", 0.7751, 0, 0.5]], "relaxed_in": "r²SCAN", "starting_structure": "a guess, made by putting other elements into another crystal's structure, and relaxing or resizing it with learned potentials"}, "ground_state": {"method": "r²SCAN", "program": "dft", "energy_above_hull_meV_per_atom": 144}, "notes_on_the_results": {"notes": ["By their coarse meshes of k-points, the list's energies can be several meV off.", "The magnetic order is undecided, since the lowest states are too close to rank with confidence. The values are for one of them. Spins are opposed in all of the Co–Co pairs at 4.47 Å. The spins form alternating (001) layers, 4.5 Å apart. Only some starts reach its moments, and DFT often gives such a metal moments that the real one lacks, so this one's may not be real.", "This is the lowest state found from seven collinear starts. The list's distances and energies, per Co, are from rougher runs with fewer k-points, on the structure relaxed from parallel spins. With the two compared states relaxed and with the full k-points, this state lies 3.9 meV per Co below the state without moments."]}}